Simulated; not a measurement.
{"formula": "V3Mn2", "space_group": "P4/mmm", "property": "electric field gradients and quadrupole couplings", "method": {"name": "r²SCAN", "program": "dft", "known_error": "In our tests on 74 crystals, none a known magnet or with a U, 83 quadrupole couplings lay typically 10% from the measured ones, but small ones can be far off, and in four salts with nearly degenerate d orbitals Fe's Mössbauer splittings were mostly 1.6 to 3 times too large."}, "notes": ["The gradients are for atoms at rest. Vzz is the tensor's principal value of largest size. A coupling is the size of eQVzz/h, for the isotope's tabulated quadrupole moment Q (Stone, IAEA, INDC(NDS)-0833, 2021). A site's number counts its element's sites in the structure's order.", "The gradients are those of the magnetic state, whose order, uneven filling of the orbitals or slight distortion can give a site a gradient or an asymmetry that the structure's symmetry forbids. Where it makes a site's atoms differ, the largest is given. An NQR line leaves out the hyperfine field of that order, which would split it.", "The remaining notes are on the crystal's structure and ground state.", "r²SCAN can give a metal moments that are too large, or that the real one lacks, and can choose the wrong order.", "r²SCAN's large moments on V made several metals' volumes over 5% too large in our tests."], "caution": "Some of these results are doubtful; see the notes after them.", "structure": {"cell": {"a": 2.956, "c": 14.862}, "sites": [["V", "1a", 0, 0, 0], ["V", "1d", 0.5, 0.5, 0.5], ["V", "2g", 0, 0, 0.1997], ["V", "2g", 0, 0, 0.3979], ["Mn", "2h", 0.5, 0.5, 0.0995], ["Mn", "2h", 0.5, 0.5, 0.2978]], "relaxed_in": "r²SCAN", "starting_structure": "a calculated one from the Alexandria database"}, "values": {"sites": {"V1": {"Vzz_1e21_V_per_m2": 0.29, "asymmetry": 0.0, "Vzz_axis": "along c", "isotope": "51V", "quadrupole_coupling_size_MHz": 0.364, "highest_NQR_line_MHz": 0.078}, "V2": {"Vzz_1e21_V_per_m2": 2.69, "asymmetry": 0.0, "Vzz_axis": "along c", "isotope": "51V", "quadrupole_coupling_size_MHz": 3.39, "highest_NQR_line_MHz": 0.725}, "V3": {"Vzz_1e21_V_per_m2": 0.19, "asymmetry": 0.0, "Vzz_axis": "along c", "isotope": "51V", "quadrupole_coupling_size_MHz": 0.237, "highest_NQR_line_MHz": 0.051}, "V4": {"Vzz_1e21_V_per_m2": -0.01}, "Mn1": {"Vzz_1e21_V_per_m2": -0.29, "asymmetry": 0.0, "isotope": "55Mn", "quadrupole_coupling_size_MHz": 2.31, "highest_NQR_line_MHz": 0.694}, "Mn2": {"Vzz_1e21_V_per_m2": -0.86, "asymmetry": 0.0, "isotope": "55Mn", "quadrupole_coupling_size_MHz": 6.84, "highest_NQR_line_MHz": 2.05}}}, "ground_state": {"method": "r²SCAN", "program": "dft", "energy_above_hull_meV_per_atom": 8, "magnetic_order": "ferrimagnetic"}, "notes_on_the_results": {"notes": ["At V3, a coarser mesh of k-points changes the gradient by 6%.", "At V4, a coarser mesh of k-points changes the gradient by 317%.", "By Löwdin's projections, V1's d orbitals hold 3.95 electrons, and dxy + dx²−y² − (dxz + dyz)/2 − dz² is 0.00, with z along the axis of Vzz; V2's d orbitals hold 4.04 electrons, and dxy + dx²−y² − (dxz + dyz)/2 − dz² is 0.00, with z along the axis of Vzz; V3's d orbitals hold 3.94 electrons, and dxy + dx²−y² − (dxz + dyz)/2 − dz² is +0.01, with z along the axis of Vzz. These counts move charge from anions to cations, so they compare only between sites with like neighbours, and to about 0.03 electron. A positive imbalance makes Vzz more positive, but uneven p orbitals, which aren't counted, often outweigh it.", "At Mn1 and Mn2, a coarser mesh of k-points may change the gradient by up to a quarter, or by 0.04 × 10²¹ V/m² where it is small.", "At V4 the asymmetry comes out as 0.00, with Vzz along c, and 51V's coupling and highest NQR line as 0.01 and 0.002 MHz. Only Vzz is given as a value, and it shows only that the gradient is near zero, since in a metal so small a one may be mostly the k-mesh's noise.", "The remaining notes are on the crystal's structure and ground state.", "Learned potentials relaxed some other structures of this formula and put them higher, and DFT didn't calculate them, so one may still be lower."]}, "run_times": {"this_property": ["r²SCAN single point with electric field gradients, 2 runs (10 atoms, spin-polarised): 48 s (1,350 k-points) and 1.9 min (3,136 k-points) on 16 vCPUs (AMD EPYC).", "r²SCAN single point (10 atoms, 676 k-points, spin-polarised): 1.7 min on 4 vCPUs (AMD EPYC).", "Together these used 49 vCPU-minutes."]}}